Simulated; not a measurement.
{"formula": "CdGe0.375Si0.625As2", "space_group": "I-42d", "property": "random alloy", "of": {"alloy": "CdGe1-xSixAs2", "x": 0.625}, "method": {"name": "r²SCAN+rVV10 on a special quasirandom cell of 96 atoms, at 0 K and without the entropy of mixing; the gap is HSE06's without spin–orbit coupling, self-consistent on one k-point, plus what a dense mesh adds in the end members, and with degenerate band edges averaged", "program": "The DFT code, and icet 4.0 for the arrangement", "known_error": "In our tests on 14 alloys of tetrahedral semiconductors, the gap (with spin–orbit coupling, where that was calculated) was on average 0.2 eV narrower than the measured one (mostly at low temperature); outside the nitrides the bowing was on average 0.1 eV off, and usually too small; and six alloys' interaction parameters lay on average 0.03 eV from those fitted to phase diagrams, usually above."}, "notes": ["The distances are means over each shared site's 4 nearest atoms."], "values": {"band_gap_eV": 1.11, "band_gap_with_spin_orbit_eV": null, "gap_type": "direct", "valence_top_at": "Γ", "conduction_bottom_at": "Γ", "bowing_at_this_x_eV": 0.16, "end_members_gaps_in_this_structure_eV": {"CdGeAs2": 0.52, "CdSiAs2": 1.51}, "mixing_energy_meV_per_atom": 0.8, "interaction_parameter_eV_per_shared_site": 0.013, "formation_energy_eV_per_atom": -0.167, "density_g_per_cm3": 5.28, "volume_Å3_per_atom": 24.13, "volume_above_vegards_law_percent": 0.0, "mean_nearest_neighbour_distances_Å": {"Ge–As": 2.43, "Si–As": 2.36}}, "structure": {"cell": {"a": 5.92, "c": 11.016}, "sites": [["Cd", "4a", 0, 0, 0], [{"Ge": 0.375, "Si": 0.625}, "4b", 0, 0, 0.5], ["As", "8d", 0.2856, 0.25, 0.125]], "relaxed_in": "r²SCAN+rVV10", "starting_structure": "one between the relaxed CdGeAs2 and CdSiAs2, both begun in the structure of CdGeAs2, which is a calculated one from the Materials Project"}, "ground_state": {"method": "r²SCAN+rVV10", "program": "dft", "energy_above_hull_meV_per_atom": 1}, "notes_on_the_results": {"notes": ["The gap with spin–orbit coupling has no value, since an end member's gap in r²SCAN+rVV10 is too narrow for the coupling's change to be told. Taken as it stands, the coupling's change of −0.04 eV would give 1.07 eV.", "The structure is the supercell's average, in CdGeAs2's symmetry, and the atoms lie up to 0.08 Å from its sites. A learned potential took the relaxation's first steps, and DFT finished it.", "The formation energy is relative to hcp Cd, diamond Si, diamond Ge and grey As."]}, "run_times": {"this_property": ["r²SCAN+rVV10 single point, 5 runs (8 atoms): from 4 s (75 k-points, light settings) to 9 s (256 k-points) on 4 vCPUs (AMD EPYC), summing to 35 s.", "r²SCAN+rVV10 relaxation (8 atoms, 200 k-points, 5 steps): 9 s on 16 vCPUs (AMD EPYC).", "r²SCAN+rVV10 single point with band energies, 3 runs (8 atoms, 147 k-points): from 8 s (bands at 3 k-points) to 13 s (bands at 70 k-points) on 4 vCPUs (AMD EPYC), summing to 30 s.", "The learned potential PET-MAD, first guess at the structure, which DFT may not use (8 atoms): 17 s on 4 vCPUs (AMD EPYC).", "r²SCAN+rVV10 single point, 4 runs (8 atoms): from 10 s (75 k-points, spin-polarised) to 14 s (96 k-points) on 4 vCPUs (AMD EPYC), summing to 49 s.", "r²SCAN+rVV10 relaxation (8 atoms, 75 k-points, 5 steps): 12 s on 4 vCPUs (AMD EPYC).", "r²SCAN+rVV10 relaxation (96 atoms, 2×2×2 k-mesh, 4 steps): 2.3 min on 16 vCPUs (AMD EPYC).", "r²SCAN+rVV10 single point with band energies, 4 runs (8 atoms): from 8 s (12 k-points, bands at 4 k-points) to 14 s (75 k-points, bands at 38 k-points) on 4 vCPUs (AMD EPYC), summing to 42 s.", "r²SCAN+rVV10 single point with band energies (96 atoms, 1 k-point, bands at 1 k-point): 32 s on 16 vCPUs (AMD EPYC).", "The learned potential PET-MAD, relaxations of the shaken end members, with the choice of their supercell (96 atoms): 53 s on 4 vCPUs (AMD EPYC).", "HSE06 single point with band energies, 4 runs (8 atoms, bands at 4 k-points): from 17 s (12 k-points) to 27 s (75 k-points) on 16 vCPUs (AMD EPYC), summing to 94 s.", "icet and the learned potential PET-MAD, search for a special quasirandom structure, and its relaxation to start DFT from (96 atoms): 33 s on 4 vCPUs (AMD EPYC).", "r²SCAN+rVV10+SOC single point with band energies, 2 runs (8 atoms, 12 k-points, bands at 4 k-points): 23 to 24 s each on 4 vCPUs (AMD EPYC).", "HSE06 single point with unfolded bands (96 atoms, 1 k-point, bands at 1 k-point): 20 min on 32 vCPUs (AMD EPYC).", "Together these used 12 vCPU-hours.", "Its runs, timed or not, include those on its pure end members."]}}